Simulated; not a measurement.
{"formula": "NiAlSi", "space_group": "R-3m", "property": "plasma frequency and Fermi velocity", "method": {"name": "r²SCAN", "program": "The DFT code and BoltzTraP2 26.3.1", "known_error": "In our tests on 28 metals, its plasma frequencies missed the measured ones by 13% in the median and were mostly too high, most of all in the magnets Fe and FeSn, at 1.7 and 2.6 times the measured."}, "notes": ["BoltzTraP2 interpolated the bands from 663 irreducible k-points. The sums over the Fermi surface are at 300 K, without spin–orbit coupling. The plasma frequency is Drude's, unscreened. All electrons are taken to have one mean free path λ, which isn't calculated. Correlations that make electrons heavier are left out."], "values": {"plasma_frequency_eV": 6.55, "rms_fermi_velocity_1e5_m_per_s": 8.82, "resistivity_times_mean_free_path_1e-16_ohm_m2": 10.5, "lowest_plasma_frequency_eV": 5.95, "highest_plasma_frequency_eV": 6.83, "resistivity_times_mean_free_path_along_best_axis_1e-16_ohm_m2": 9.72, "resistivity_times_mean_free_path_along_worst_axis_1e-16_ohm_m2": 12.3}, "structure": {"cell": {"a": 3.842, "c": 19.366}, "sites": [["Ni", "3a", 0, 0, 0], ["Ni", "3b", 0, 0, 0.5], ["Al", "6c", 0, 0, 0.1223], ["Si", "6c", 0, 0, 0.3772]], "relaxed_in": "r²SCAN", "starting_structure": "a calculated one from the Alexandria database"}, "ground_state": {"method": "r²SCAN", "program": "dft", "energy_above_hull_meV_per_atom": 60, "magnetic_order": "none"}, "notes_on_the_results": {"notes": ["The plasma frequency is 6.83 eV in the ab plane and 5.95 along c, with a root mean square of 6.55. On their own k-mesh, these sums have 0.29 states per eV and atom at the Fermi level.", "The resistivity times λ is 9.72 × 10⁻¹⁶ Ω m² in the ab plane and 12.3 along c, with a harmonic mean of 10.5.", "The remaining notes are on the crystal's structure and ground state.", "The crystal lies 60 meV per atom above another structure of this formula, one from Alexandria in space group F-43m."]}, "run_times": {"this_property": ["r²SCAN single point with band energies, 4 runs (6 atoms, 500 k-points): from 12 s (bands at 290 k-points) to 22 s (bands at 320 k-points) on 4 vCPUs (Intel Xeon), summing to 67 s.", "r²SCAN single point with band energies (6 atoms, 500 k-points, bands at 663 k-points): 10 s on 16 vCPUs (Intel Xeon).", "BoltzTraP2, band interpolation and Boltzmann transport, 3 runs (6 atoms, 5 bands): from 8 s (663 irreducible k-points) to 10 s (290 irreducible k-points) on 4 vCPUs (AMD EPYC), summing to 27 s.", "Together these used 8.9 vCPU-minutes."]}}